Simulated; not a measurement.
{"formula": "CsRbHgCl4", "space_group": "P2_1/m", "property": "Bader charges", "method": {"name": "r²SCAN+rVV10, with Bader's analysis of the density", "program": "our DFT code", "known_error": "In our tests on over 100 crystals, our DFT code's and VASP's mean charges of an element differed by 0.01 e in the median, and by about 0.3 e at most, in perchlorates, where our DFT code's match a calculation with all the electrons."}, "notes": ["Sites are numbered by element in the order of the structure's list, and are given only where an element's atoms differ by 0.05 e or more.", "A Bader charge is not an oxidation state: in a salt it's usually smaller, and in an alloy it also counts how the atoms share the space.", "Our own script averages the atoms' charges, and gives any maximum of the density on a bond between two like atoms of a non-metal or metalloid to those atoms.", "The values leave out spin–orbit coupling.", "The remaining notes are on the crystal's structure and ground state.", "The gap of a halide in r²SCAN+rVV10 is typically 25 to 35% too narrow, by our tests."], "caution": "The crystal's structure or ground state is in some doubt; see the notes after the results.", "structure": {"cell": {"a": 6.684, "b": 7.315, "c": 10.085, "beta": 112.52}, "sites": [["Cs", "2e", 0.1622, 0.25, 0.4], ["Rb", "2e", 0.3132, 0.25, 0.9742], ["Hg", "2e", 0.6772, 0.25, 0.769], ["Cl", "2e", 0.9349, 0.25, 0.6507], ["Cl", "2e", 0.862, 0.25, 0.0432], ["Cl", "4f", 0.5652, 0.0213, 0.28]], "relaxed_in": "r²SCAN+rVV10", "starting_structure": "a calculated one from the Alexandria database"}, "values": {"mean_charges_e": {"Cs": 0.88, "Rb": 0.87, "Hg": 0.81, "Cl": -0.64}, "charges_of_unlike_sites_e": {"Cl1": -0.61, "Cl2": -0.69, "Cl3": -0.63}, "mean_basin_volumes_Å3": {"Cs": 38.7, "Rb": 28.2, "Hg": 23.9, "Cl": 34.2}}, "ground_state": {"method": "r²SCAN+rVV10", "program": "our DFT code", "energy_above_hull_meV_per_atom": 28, "magnetic_order": "none"}, "notes_on_the_results": {"notes": ["The remaining notes are on the crystal's structure and ground state.", "The crystal's relaxation moved far from the starting structure."]}, "run_times": {"this_property": ["Our DFT code, r²SCAN+rVV10 single point with Bader charges (14 atoms, 90 k-points): 11 s on 16 vCPUs (AMD EPYC)."]}}